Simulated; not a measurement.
{"formula": "AgGaS2", "space_group": "I-42d", "property": "the gap and the moments in HISS, a hybrid with two range separations", "method": {"name": "a middle-range hybrid, starting from the crystal as relaxed in r²SCAN", "program": "dft", "run_in": "HISS", "in_general": "HISS has exact exchange only at middle range (Lucero et al., 2012). Spin–orbit coupling and zero-point motion are left out. Allowing for those, in our tests it usually beat HSE06 in main-group semiconductors above 1.5 eV (tetrahedral ones mostly within 0.3), copper and silver halides, and wide-gap ionic crystals, though there it stays too narrow. Narrower gaps were too wide, and transition-metal oxides' by up to 3 eV. The DFT code gives the levels and the moments, and our own scripts find the band edges among them.", "caveats": ["The authors of HISS fitted its three parameters partly to the band gaps of a small set of solids, and this crystal may have been among them."]}, "notes": ["The DFT code calculated the crystal as relaxed in r²SCAN, with no atom moved, in HISS, which has exact exchange only at middle range, on PBE: at most 36%, where two electrons are 0.8 Å apart, and none where they meet or are far apart."], "structure": {"cell": {"a": 5.758, "c": 10.384}, "sites": [["Ag", "4a", 0, 0, 0], ["Ga", "4b", 0, 0, 0.5], ["S", "8d", 0.2894, 0.25, 0.125]], "relaxed_in": "r²SCAN", "starting_structure": "a measured one from the Crystallography Open Database"}, "values": {"band_gap_by_HISS_in_eV": 2.79, "excess_of_the_least_direct_gap_over_the_band_gap_by_HISS_in_eV": 0}, "notes_on_the_results": {"notes": ["Band gap (HISS): 2.79 eV, direct, at Γ. r²SCAN's own gap is 1.57 eV, and direct."]}, "run_times": {"this_calculation": ["HISS single point with band energies (8 atoms, 75 k-points, bands at 3 k-points): 56 s on 16 vCPUs (Intel Xeon)."]}}